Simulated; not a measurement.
{"property": "core-level binding energies and their shifts (XPS)", "surface": "amorphous SiO₂ with 4.1 OH per nm²", "species": "What this step leaves on the surface.", "step": "Later ligand exchange, on amorphous SiO₂ with 4.1 OH per nm²: first GaEt₃ binds at O–H and loses Et as C₂H₆; and in this step the grafted group loses Et as C₂H₆ to another O–H", "equation": "O–H* + O–GaEt₂* → (O)₂GaEt* + C₂H₆", "notation": "A star marks what is bound to the surface. The atoms before a grafted atom count the surface's hydrogens that its ligands have taken, and it may be bonded to more. Et is ethyl.", "molecules": ["GaEt₃, triethylgallium (TEGa)", "C₂H₆, ethane"], "structure_from": "r²SCAN+rVV10 in our DFT code relaxed it, after a search with a learned potential. In that functional the step's energy is -0.29 eV, where a negative one is downhill. That doesn't show that the step occurs, and the product may have lower forms.", "series": ["Core levels after a step on several surfaces: first GaEt₃ binds at X–H and loses Et as C₂H₆; and in this step the grafted group loses Et as C₂H₆ to another X–H, changing the surface", "Core levels after a step on amorphous SiO₂ with 4.1 OH per nm²: first MEt₃ binds at O–H and loses Et as C₂H₆; and in this step the grafted group loses Et as C₂H₆ to another O–H, changing the central atom M", "Core levels after a step on amorphous SiO₂ with 4.1 OH per nm²: first GaL₃ binds at O–H and loses L as HL; and in this step the grafted group loses L as HL to another O–H, changing the ligand L", "Core levels after a step on amorphous SiO₂ with 4.1 OH per nm²: GaEt₃ loses one Et after another, the first as it arrives from the gas, changing the number of ligands already lost"], "slab": "The slab was cut from a glass that the learned potential PET-MAD-S 1.6 quenched from the melt, and that r²SCAN+rVV10 relaxed to zero stress. Its lower part is held, and the cut bonds there are capped with H or OH. That potential chose which silanols to condense, and annealed the top, and r²SCAN+rVV10 then chose among several forms. Here its cell has 60 O, 29 Si, 15 H, Ga and 2 C in all, on 1.45 nm², which makes 0.69 of the added species per nm². This is one patch of 1.5 nm² of one glass, whose sites differ from each other and from other patches'. It has strained small rings, and hollows about 5 Å deep. The clean face is metastable, as a rearranged form of a slab of 101 atoms lies about 1.6 eV lower in r²SCAN+rVV10.", "definition": "A binding energy is the energy that takes one electron out of that atom's core shell, with the other electrons relaxed and the nuclei held, as in the main line of an X-ray photoelectron spectrum (XPS). It counts from the clean face's vacuum level, with the substrate's own lines held where they are on the clean face, as spectra are aligned in practice. A measured spectrum counts from the sample's Fermi level, and so lies several eV lower, so it's the distances between the lines here, the substrate's included, that compare with one. A shift is this line less the other, so that a positive one is a higher binding energy. Its initial-state part is the change in the depth of the shell's Kohn–Sham level without a hole, and its final-state part is the rest, which is negative where the hole is better screened. Satellites, multiplets and vibrations are left out.", "method": "Plane-wave PAW DFT in VASP 6.6.1, in r²SCAN, HSE06 and PBEsol, all on that one structure, with a cutoff of 450 eV, real-space projectors, Gaussian smearing of 0.05 eV, the Γ point, and the Coulomb kernel cut off across the vacuum. The PAW files are O, Si_GW, H, Ga_d and C. Each energy is the difference of two self-consistent total energies, with and without the hole (ΔSCF). The hole is spherical and has no spin, and the rest of the core is frozen. The runs have no spin. The electron leaves the slab. Our own classical correction turns the thin slab, with a hole in every cell, into a thick solid with one hole. It treats the hole as a charge in a layered dielectric (after Komsa and Pasquarello, Phys. Rev. Lett. 110, 095505, 2013), whose permittivity is the slab's own answer to a field in r²SCAN. With a hole the bands' fillings are held, with few or no empty bands, so VASP's warnings of too few bands and of their order are expected. The energy is minimised until a step gains under 3 meV, or for at most 16 steps (twice, if those still gain over 30), in PBEsol from the ground state's orbitals, and then in each other functional from the last one's. That aims at the state which grows out of the ground state, though where the hole pulls an empty level down, electrons can drift into it. Charges are Bader's, from critic2, and count the hole's own. They're only a rough guide to a shift, since a hole makes its atom's basin swell, and the border between two atoms of one element moves easily. So a species' gain of Bader electrons overstates what the hole draws from the slab, most of all where its atom is bonded to the surface. A bond here is a distance within about 0.4 Å of the sum of two covalent radii.", "scale": "The calculation gives only differences, so each functional is made to match one measured line of each element, which no shift depends on: Ga 2p3/2 at 1116.4 eV from the Fermi level in gallium (as given by the X-Ray Data Booklet), with HSE06 made to match r²SCAN on GaMe3 gas instead; C 1s at 290.84 eV in CH4 gas (as given by Wang and Chong, 2025); O 1s at 539.9 eV in H2O gas (as given by Ozaki et al., 2016); Si 2p3/2 at 107.1 eV in SiH4 gas (our estimate from the 107.3 eV that Ozaki et al., 2016 give for Si 2p, which we take for the doublet's centre). ", "known_errors": "Our lab check was on OH, water and small molecules on oxides, half of them on TiO₂. r²SCAN missed 14 measured shifts between two lines of one element in one sample by 0.30 eV on average, or 11% of their mean size (HSE06 by 0.31 eV and PBEsol by 0.29 eV), and by 1.1 at most, and had the right sign in 14 of the 14 of 0.2 eV or more. It missed 4 distances between lines of unlike elements by 0.34 eV on average, or 0.16% (HSE06 by 0.26 eV and PBEsol by 0.53 eV), and by 0.5 at most. That met our own marks. It had no case like this one, with such a species on this sort of substrate, so these values' errors may be larger. The scale of Ga is set in a metallic crystal, and carries over to other materials less well. On such scales r²SCAN's binding energies of gases were off from measurements by -0.1 to +0.1 eV for Sn, -1.2 to -0.3 eV for Ti, -1.1 to -0.3 eV for Cr, +0.3 to +0.4 eV for Fe and +0.2 to +0.9 eV for Co (at most 0.3%), and no other element was tested. A distance between such a line and another element's has that error too, and shifts between like compounds should be surer. On the molecules by which we chose the PAW files, r²SCAN's shifts differed on average from those of all-electron PySCF, whose whole core relaxes, by 0.04 eV for Ga (2%; 4 molecules; 0.29 eV in the final-state part alone), 0.05 eV for C (1%; 10 molecules; 0.03 eV in the final-state part alone), 0.03 eV for O (2%; 8 molecules; 0.05 eV in the final-state part alone) and 0.18 eV for Si (7%; 6 molecules; 0.11 eV in the final-state part alone). In tests on a few insulators and semiconductors, a line moved by 0.03 eV on average and 0.16 at most with the holes twice as far apart, at the same coverage (21 holes, in PBEsol); by 0.03 eV on average and 0.10 at most with a thicker slab (9 holes, in PBEsol); by 0.01 eV on average and 0.08 at most with a finer k-mesh (15 holes, in PBEsol); by 0.03 eV on average and 0.13 at most with a cutoff of 600 eV and exact projectors (9 holes, in r²SCAN). Between our thin slabs of one compound, the distance of the substrate's own lines from each other varies by up to about 0.4 eV (0.7 in SrTiO₃). No shift of a surface species from a free molecule was checked against measurements, and such a one also has the error of the face's vacuum level. The lines are for this coverage, and include the field of the species in the other cells. In three PBEsol tests outside metals, a quarter of the coverage moved a line by 0.14 to 0.37 eV, or 14 to 27% of the species' change to the vacuum level. A line also depends on its structure: bonds 0.02 Å shorter moved one molecule's Hf 4f by 0.22 eV.", "substrate": {"about": "Its own lines are of a hole on one atom near the clean slab's middle, which is only 5 Å under its outermost atoms, moved by their initial-state shifts to the mean of that element's atoms there.", "binding_energy_eV": {"Si 2p3/2": {"r²SCAN": 108.86, "HSE06": 108.91, "PBEsol": 108.59}, "O 1s": {"r²SCAN": 538.2, "HSE06": 538.17, "PBEsol": 538.16}}, "standard_deviation_of_those_atoms'_levels_in_r²SCAN_eV": {"Si": 0.18, "O": 0.16}, "electronic_permittivity_in_the_slab's_middle_in_r²SCAN": 2.3, "change_of_the_vacuum_level_from_the_clean_face's_in_r²SCAN_eV": -0.28}, "lines": [{"line": "Ga 2p3/2", "atom": "Ga1", "which_is": "Ga in C2H5Ga, bonded to C, and to 2 O of the surface", "atoms_like_it_with_itself": 1, "bond_lengths_ang": {"C": [1.93], "surface O": [1.79, 1.8]}, "height_over_the_clean_face's_outermost_heavy_atom_ang": 0.1, "binding_energy_eV": {"r²SCAN": 1124.31, "HSE06": 1124.4, "PBEsol": 1124.14}, "shifts": [{"from": "free GaEt3's Ga bonded to 3 C", "eV": {"r²SCAN": 1.55, "HSE06": 1.64, "PBEsol": 1.47}, "initial-state_part_in_r²SCAN_eV": 1.61, "final-state_part_in_r²SCAN_eV": -0.06}], "in_r²SCAN": {"bader_charge_without_and_with_the_hole_e": [1.59, 1.94], "species'_gain_of_bader_electrons_with_the_hole": 0.35, "correction_for_the_hole's_images_already_included_eV": 2.33}}, {"line": "C 1s", "atom": "C2", "which_is": "C in C2H5Ga, bonded to 2 H, C and Ga", "atoms_like_it_with_itself": 1, "bond_lengths_ang": {"H": [1.09, 1.09], "C": [1.53], "Ga": [1.93]}, "height_over_the_clean_face's_outermost_heavy_atom_ang": 0.5, "binding_energy_eV": {"r²SCAN": 290.5, "HSE06": 290.54, "PBEsol": 290.59}, "shifts": [{"from": "free GaEt3's C bonded to 2 H, C and Ga", "eV": {"r²SCAN": 1.02, "HSE06": 1.02, "PBEsol": 0.98}, "initial-state_part_in_r²SCAN_eV": 1.52, "final-state_part_in_r²SCAN_eV": -0.5}], "in_r²SCAN": {"bader_charge_without_and_with_the_hole_e": [-0.37, -1.18], "species'_gain_of_bader_electrons_with_the_hole": 0.21, "correction_for_the_hole's_images_already_included_eV": 2.39}}, {"line": "C 1s", "atom": "C3", "which_is": "C in C2H5Ga, bonded to 3 H and C", "atoms_like_it_with_itself": 1, "bond_lengths_ang": {"H": [1.09, 1.09, 1.09], "C": [1.53]}, "height_over_the_clean_face's_outermost_heavy_atom_ang": -0.7, "binding_energy_eV": {"r²SCAN": 290.51, "HSE06": 290.53, "PBEsol": 290.48}, "shifts": [{"from": "free GaEt3's C bonded to 3 H and C", "eV": {"r²SCAN": 0.19, "HSE06": 0.19, "PBEsol": 0.14}, "initial-state_part_in_r²SCAN_eV": 0.87, "final-state_part_in_r²SCAN_eV": -0.68}], "in_r²SCAN": {"bader_charge_without_and_with_the_hole_e": [0.01, -1.09], "species'_gain_of_bader_electrons_with_the_hole": 0.12, "correction_for_the_hole's_images_already_included_eV": 2.29}}, {"line": "O 1s", "atom": "O4", "which_is": "surface O bonded to Si, and to Ga of the species", "atoms_like_it_with_itself": 2, "bond_lengths_ang": {"Si": [1.59], "species Ga": [1.79]}, "height_over_the_clean_face's_outermost_heavy_atom_ang": 0.0, "binding_energy_eV": {"r²SCAN": 537.27, "HSE06": 537.28, "PBEsol": 537.35}, "shifts": [{"from": "the substrate's own line", "eV": {"r²SCAN": -0.93, "HSE06": -0.89, "PBEsol": -0.81}, "initial-state_part_in_r²SCAN_eV": -0.69, "final-state_part_in_r²SCAN_eV": -0.24}], "in_r²SCAN": {"bader_charge_without_and_with_the_hole_e": [-1.46, -0.81], "range_of_the_like_atoms'_initial-state_shifts_from_this_one_eV": [0.0, 0.14], "correction_for_the_hole's_images_already_included_eV": 2.29}}], "agreement_of_the_functionals": {"shifts_whose_sign_they_agree_on": 4, "shifts_whose_sign_they_disagree_on": 0, "their_mean_span": "0.10 eV, or 10% of the shifts' mean size"}, "clean_face's_top_atoms'_binding_energies_in_r²SCAN_eV": ["O bonded to H and Si, 0.0 Å deep: 537.80", "O bonded to H and Si, 0.4 Å deep: 538.92", "O bonded to 2 Si, 2.8 Å deep: 538.15"], "structure": {"about": "In Å, with z along the outward normal. The atoms with lines are numbered, and the rest of the species and the slab's nearest atoms follow.", "cell_ang": [[12.048, 0.0, 0.0], [-0.184, 12.041, 0.0], [0.0, 0.0, 22.0]], "atoms": ["Ga1 0.00 0.00 0.00", "C2 -1.70 0.77 0.49", "C3 -2.58 0.98 -0.74", "O4 0.49 -1.72 -0.03", "H -2.79 0.05 -1.27", "H -3.54 1.41 -0.44", "H -2.13 1.68 -1.45", "H -1.49 1.72 0.99", "H -2.17 0.10 1.21", "Si 0.58 -2.60 -1.35", "O 1.48 0.81 -0.61", "O -0.60 -3.70 -1.35", "O 0.32 -1.64 -2.68", "O 1.95 -3.49 -1.38", "O -4.86 2.75 -2.53", "O 0.30 3.11 -0.92", "Si 1.42 2.14 -1.53", "O -5.14 0.16 -3.60", "H 0.24 4.05 -1.14", "O -2.70 2.62 -4.68", "O -0.43 3.60 -3.76", "H 3.42 0.57 -0.25"]}, "run_times": ["the ground state of a slab in VASP, in PBEsol and then r²SCAN and then HSE06, with its answer to a field (107 atoms): 1,029 s on 16 vCPUs (AMD EPYC).", "a core hole of a slab in VASP, in PBEsol and then r²SCAN and then HSE06, 4 runs (107 atoms): 348 to 696 s each on 16 vCPUs (AMD EPYC, Intel Xeon)."]}